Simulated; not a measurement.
{"formula": "SrCaMnTiO6", "space_group": "Pma2", "property": "electric field gradients and quadrupole couplings", "method": {"name": "r²SCAN+U (U = 1.7 eV on Mn and 1.4 eV on Ti)", "program": "dft", "known_error": "In our tests on 74 crystals, none a known magnet or with a U, 83 quadrupole couplings lay typically 10% from the measured ones, but small ones can be far off, and in four salts with nearly degenerate d orbitals Fe's Mössbauer splittings were mostly 1.6 to 3 times too large."}, "notes": ["The gradients are for atoms at rest. Vzz is the tensor's principal value of largest size. A coupling is the size of eQVzz/h, for the isotope's tabulated quadrupole moment Q (Stone, IAEA, INDC(NDS)-0833, 2021). A site's number counts its element's sites in the structure's order.", "The gradients are those of the magnetic state, whose order, uneven filling of the orbitals or slight distortion can give a site a gradient or an asymmetry that the structure's symmetry forbids. Where it makes a site's atoms differ, the largest is given. An NQR line leaves out the hyperfine field of that order, which would split it.", "The remaining notes are on the crystal's structure and ground state.", "In our tests on oxides, the gap in r²SCAN with a U missed measured ones by 0.5 eV on average, and was about as often too wide as too narrow.", "r²SCAN+U can choose the wrong magnetic order, or give one to a crystal that really has none."], "caution": "Some of these results are doubtful; see the notes after them.", "values": {"sites": {"Sr": {"Vzz_1e21_V_per_m2": -2.55, "asymmetry": 0.95, "isotope": "87Sr", "quadrupole_coupling_size_MHz": 18.8, "highest_NQR_line_MHz": 2.89}, "Ca": {"Vzz_1e21_V_per_m2": -1.66, "asymmetry": 0.29, "isotope": "43Ca", "quadrupole_coupling_size_MHz": 1.64, "highest_NQR_line_MHz": 0.347}, "Mn": {"Vzz_1e21_V_per_m2": -4.45, "asymmetry": 0.04, "Vzz_axis": "towards a neighbouring O", "isotope": "55Mn", "quadrupole_coupling_size_MHz": 35.5, "highest_NQR_line_MHz": 10.6}, "Ti": {"Vzz_1e21_V_per_m2": 3.62, "asymmetry": 0.2, "isotope": "49Ti", "quadrupole_coupling_size_MHz": 21.6, "highest_NQR_line_MHz": 4.61}, "O1": {"Vzz_1e21_V_per_m2": 12.5, "asymmetry": 0.06, "isotope": "17O", "quadrupole_coupling_size_MHz": 7.72, "highest_NQR_line_MHz": 2.31}, "O2": {"Vzz_1e21_V_per_m2": 1.59, "asymmetry": 0.17, "isotope": "17O", "quadrupole_coupling_size_MHz": 0.985, "highest_NQR_line_MHz": 0.294}, "O3": {"Vzz_1e21_V_per_m2": 11.7, "asymmetry": 0.06, "isotope": "17O", "quadrupole_coupling_size_MHz": 7.23, "highest_NQR_line_MHz": 2.17}, "O4": {"Vzz_1e21_V_per_m2": -1.23, "asymmetry": 1.0, "isotope": "17O", "quadrupole_coupling_size_MHz": 0.763, "highest_NQR_line_MHz": 0.202}, "O5": {"Vzz_1e21_V_per_m2": 7.63, "asymmetry": 0.12, "isotope": "17O", "quadrupole_coupling_size_MHz": 4.72, "highest_NQR_line_MHz": 1.41}, "O6": {"Vzz_1e21_V_per_m2": 7.08, "asymmetry": 0.12, "isotope": "17O", "quadrupole_coupling_size_MHz": 4.38, "highest_NQR_line_MHz": 1.31}}}, "structure": {"cell": {"a": 5.401, "b": 5.431, "c": 7.605}, "sites": [["Sr", "2c", 0.25, 0.2466, 0], ["Ca", "2c", 0.25, 0.2539, 0.488], ["Mn", "2c", 0.25, 0.7519, 0.2488], ["Ti", "2c", 0.25, 0.7517, 0.7399], ["O", "2a", 0, 0, 0.2218], ["O", "2a", 0, 0, 0.7679], ["O", "2b", 0, 0.5, 0.2851], ["O", "2b", 0, 0.5, 0.7106], ["O", "2c", 0.25, 0.704, 0.0021], ["O", "2c", 0.25, 0.8141, 0.4901]], "relaxed_in": "r²SCAN+U (U = 1.7 eV on Mn and 1.4 eV on Ti)", "starting_structure": "a calculated one from the Materials Project"}, "ground_state": {"method": "r²SCAN+U", "program": "dft", "energy_above_hull_meV_per_atom": 30, "magnetic_order": "antiferromagnetic"}, "notes_on_the_results": {"notes": ["Among the atoms of Mn, Vzz lies along 2 different directions.", "By Löwdin's projections, Mn's d orbitals hold 4.97 electrons, and dxy + dx²−y² − (dxz + dyz)/2 − dz² is −0.04, with z along the axis of Vzz. These counts move charge from anions to cations, so they compare only between sites with like neighbours, and to about 0.03 electron. A positive imbalance makes Vzz more positive, but uneven p orbitals, which aren't counted, often outweigh it.", "Where the asymmetry is near 1, Vzz's sign and axis say little.", "The remaining notes are on the crystal's structure and ground state.", "Another structure of this formula, one from the Materials Project in space group P2_1, lies 19 meV per atom below the crystal."]}, "run_times": {"this_property": ["r²SCAN+U single point with electric field gradients (40 atoms, 100 k-points, spin-polarised): 83 s on 16 vCPUs (AMD EPYC).", "r²SCAN+U single point (40 atoms, 100 k-points, spin-polarised): 1.8 min on 16 vCPUs (AMD EPYC).", "Together these used 51 vCPU-minutes."]}}